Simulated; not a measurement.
{"formula": "La12Ni5Zn", "space_group": "Immm", "property": "relaxed structure and formation energy", "method": {"name": "r²SCAN", "program": "dft", "known_error": "On alloys and other crystals with few anions or none in our tests, it missed measured formation enthalpies by 0.05 eV per atom and volumes by 1.5% on average. Its competing phases and elements may have used any of our builds. Put on one zero, their energies agreed within 0.13 meV per atom in nine of ten, but about one magnetic run in fifty ended in another state."}, "notes": ["A learned potential took the relaxation's first steps, and DFT finished it. No distortion of lower symmetry was looked for, except any that an order of spins or orbitals brings, so the crystal may be unstable against one.", "The hull is built from a list of measured and predicted phases of these elements, in the same method. Most of those were relaxed by a learned potential and then loosely by DFT, which in a few left the potential's cell as it was.", "In our tests the cohesive energies of 22 transition metals missed by 0.4 eV per atom on average, and a compound carries its elements' errors in proportion.", "The states at the Fermi level are averaged over about 0.1 eV.", "A label such as La1 counts that element's sites, in the structure's order.", "The formation energy is relative to double hcp La, ferromagnetic fcc Ni and hcp Zn.", "Our list of phases has no other structure of this formula, so none was compared."], "structure": {"cell": {"a": 9.675, "b": 10.147, "c": 10.399}, "sites": [["La", "8l", 0, 0.1888, 0.1991], ["La", "8m", 0.3041, 0, 0.3293], ["La", "8n", 0.3062, 0.1748, 0], ["Ni", "2a", 0, 0, 0], ["Ni", "4g", 0, 0.3674, 0], ["Ni", "4j", 0.5, 0, 0.1316], ["Zn", "2c", 0.5, 0.5, 0]], "relaxed_in": "r²SCAN", "before_relaxation": {"source": "a calculated one from the Alexandria database", "space_group": "Immm", "cell": {"a": 9.68, "b": 10.15, "c": 10.415}, "sites": [["La", "8l", 0, 0.1876, 0.2055], ["La", "8m", 0.3056, 0, 0.3285], ["La", "8n", 0.3012, 0.1752, 0], ["Ni", "2a", 0, 0, 0], ["Ni", "4g", 0, 0.3644, 0], ["Ni", "4j", 0.5, 0, 0.129], ["Zn", "2c", 0.5, 0.5, 0]]}}, "values": {"formation_energy_eV_per_atom": -0.21, "energy_above_hull_meV_per_atom": 8, "cohesive_energy_eV_per_atom": 4.21, "band_gap_eV": 0.0, "states_at_fermi_level_per_eV_per_atom": 0.85, "unenhanced_sommerfeld_coefficient_mJ_per_K2_per_mol_of_atoms": 2.01, "density_g_per_cm3": 6.59, "volume_Å3_per_atom": 28.36, "magnetic_order": "none", "dimensions_of_bonding": 3, "is_polar": false, "nearest_neighbours_Å": {"Ni–Ni": 2.69, "La–Ni": 2.75, "La–Zn": 3.44}, "neighbours": {"La1": "2 Ni at 2.75 and 2.82 Å (84° apart), 9 La at 3.62 to 3.90 Å and 1 Zn at 3.67 Å [1 more Ni at 3.62 Å]", "La2": "3 Ni (1 at 2.80 and 2 at 2.92 Å), 1 Zn at 3.44 Å and 10 La at 3.55 to 3.90 Å", "La3": "4 Ni (2 at 2.92, 1 at 3.45 and 1 at 3.55 Å, the nearest two 56° apart), 10 La at 3.55 to 3.90 Å and 1 Zn at 3.80 Å", "Ni1": "8 La (4 at 2.82 and 4 at 3.45 Å)", "Ni2": "1 Ni at 2.69 Å and 8 La (2 at 2.75, 4 at 2.92 and 2 at 3.55 Å)", "Ni3": "1 Ni at 2.74 Å and 6 La (2 at 2.80 and 4 at 2.92 Å)", "Zn": "12 La (4 at 3.44, 4 at 3.67 and 4 at 3.80 Å) [icosahedron]"}, "lowest_mixture_of_other_formulas": [{"formula": "La7Ni3", "space_group": "P6_3mc", "share_of_atoms": 0.859, "formation_energy_eV_per_atom": -0.2, "structure_is_from": "the Materials Project"}, {"formula": "La11Ni4Zn9", "space_group": "Cmmm", "share_of_atoms": 0.121, "formation_energy_eV_per_atom": -0.332, "structure_is_from": "Alexandria"}, {"formula": "LaZn", "space_group": "Pm-3m", "share_of_atoms": 0.02, "formation_energy_eV_per_atom": -0.329, "structure_is_from": "the Materials Project"}], "energy_above_that_mixture_meV_per_atom": 8}, "notes_on_the_results": {"notes": ["The relaxed crystal is itself among the listed phases, one from Alexandria.", "No lower state came from starting with parallel or opposed spins."]}, "run_times": {"relaxation_and_ground_state": ["The learned potential PET-OMat, first guess at the structure, which DFT may not use (18 atoms): 9 s on 4 vCPUs (AMD EPYC).", "r²SCAN single point, 2 runs (18 atoms): 18 s (72 k-points, light settings) and 33 s (3×3×3 k-mesh, spin-polarised) on 4 vCPUs (AMD EPYC).", "r²SCAN single point, 19 runs (18 atoms): from 20 s to 2.0 min (both of those: 72 k-points, spin-polarised, light settings) on 16 vCPUs (Intel Xeon), summing to 13 min.", "r²SCAN relaxation (18 atoms, 96 k-points, 4 steps): 57 s on 16 vCPUs (Intel Xeon).", "r²SCAN single point with band energies (18 atoms, 96 k-points, bands at 107 k-points): 48 s on 16 vCPUs (Intel Xeon).", "Together these used 4.1 vCPU-hours."]}}